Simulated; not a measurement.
{"material": "amorphous PrTaO₄ on GaN", "family": "amorphous insulators on GaN and silicon carbide", "design": {"channel": "GaN", "host": "Pr", "guest": "Ta", "share": 0.5, "nitrogen": 0}, "what": "one cell of amorphous PrTaO₄", "formula": "Pr16Ta16O64", "method": "Quenched from the melt with the learned potential PET-MAD, which also gave the vibrations, and relaxed with its cell in r²SCAN (our DFT code). The gap with vibrations is from one snapshot, so its difference from the gap at rest is noisy. A gap is at Γ. It passes over one filled level for every 20 anions, and up to as many empty ones that are spread over fewer than ten atoms. The optical permittivity is from r²SCAN in VASP.", "check_against_measurements": {"summary": "Barriers for holes were compared with 18 photoemission values from three groups, mostly of simple oxides on GaN. A change of insulator within one group's values was 0.63 eV off, against 1.03 eV for predicting no change, but among the metal oxides alone it was hardly better than predicting no change. Barriers for electrons failed the same check (1.6 eV off, no better than no change), and oxynitrides, the interface's own dipole and the other properties are unchecked.", "properties": {"barrier for holes": {"bar": "missed, with an error in a change of 0.63 eV, where 0.5 was allowed and predicting no change gives 1.03", "least_change_taken_as_resolved": "0.65 eV"}}, "failed": {"barrier for electrons": "an error in a change of 1.63 eV, against a bar of 0.50 and 1.60 for predicting no change"}}, "known_limit": "Against 12 measured cases on GaN and SiC, ten of this method's conduction edges were within about 0.8 eV, as often high as low. MgO's was about 3 eV too low, and that of an oxide of Al and Ti 1.5 eV too high. So a change in the barrier for electrons between insulators was no better than predicting none. Where our DFT code holds a lanthanide's 4f shell in the core, it uses pslibrary's PAW files with an added f projector. That projector was set by agreement with VASP, so a repeat in VASP isn't wholly independent.", "caveats": ["The learned potential treated Pr as La. DFT has Pr with its 4f shell in the core, so the edges leave out any 4f levels.", "By our own rule, a cell is partly crystallised if its cations' strongest Bragg peak is over half a perfect crystal's. Glassy ones have 0.15 to 0.4 of it, and some lie between.", "The hybrid's gaps of these glasses can miss those of real films by about 2 eV either way. Silica's is 9.9 eV against a measured 8.9 (Afanas'ev and Stesmans, 2000), and MgO's barriers on GaN are 2.3 eV for holes and 0.1 for electrons, against a measured 1.2 and 2.8 (Supardan and colleagues, 2019)."], "quench_ps": 13.8, "partly_crystallised": false, "density_g_cm3": 7.3, "optical_permittivity_zz": 4.071, "gap_ev": {"r2scan": 4.091, "hse06": 5.159, "dielectric_dependent_pbe0": 5.885, "dielectric_dependent_pbe0_with_vibrations": 5.725}, "cations": {"Pr": {"anions_around": 7.625, "median_bond_angstrom": 2.501}, "Ta": {"anions_around": 5.688, "median_bond_angstrom": 1.961}}, "largest_force_left_ev_angstrom": 0.031, "structure_from_learned_potential": {"lattice_angstrom": [[11.335, 0.0, 0.0], [0.0, 11.335, 0.0], [0.0, 0.0, 11.335]], "sites_fractional": [["O", 0.8172, 0.8347, 0.0606], ["O", 0.6156, 0.3021, 0.1079], ["Pr", 0.3305, 0.411, 0.2866], ["Pr", 0.8139, 0.6953, 0.2223], ["O", 0.903, 0.5958, 0.3933], ["O", 0.3716, 0.8076, 0.2297], ["O", 0.6074, 0.1155, 0.9187], ["O", 0.4675, 0.5948, 0.3112], ["Ta", 0.1599, 0.3613, 0.688], ["Pr", 0.1086, 0.6868, 0.6743], ["O", 0.3875, 0.0247, 0.6016], ["Ta", 0.4442, 0.6721, 0.145], ["O", 0.6424, 0.1057, 0.652], ["Pr", 0.3573, 0.1555, 0.7847], ["O", 0.4003, 0.1984, 0.2049], ["O", 0.7024, 0.5047, 0.2623], ["Pr", 0.2753, 0.4709, 0.959], ["O", 0.6821, 0.3426, 0.7353], ["O", 0.5278, 0.8117, 0.615], ["O", 0.893, 0.7291, 0.6292], ["Ta", 0.5971, 0.5174, 0.3877], ["O", 0.168, 0.0967, 0.1527], ["O", 0.2826, 0.3405, 0.8003], ["Ta", 0.8201, 0.031, 0.3941], ["Ta", 0.52, 0.6703, 0.7069], ["O", 0.8089, 0.5708, 0.974], ["Pr", 0.8431, 0.2825, 0.5917], ["O", 0.9447, 0.3417, 0.404], ["O", 0.2456, 0.3593, 0.1231], ["O", 0.4197, 0.0146, 0.3505], ["O", 0.8656, 0.1366, 0.7803], ["O", 0.224, 0.1981, 0.369], ["Pr", 0.1305, 0.0597, 0.5352], ["Ta", 0.8131, 0.611, 0.5486], ["Ta", 0.5658, 0.4135, 0.6415], ["O", 0.925, 0.4914, 0.5934], ["O", 0.1808, 0.8822, 0.6321], ["Pr", 0.6305, 0.9044, 0.036], ["O", 0.9203, 0.066, 0.521], ["O", 0.3387, 0.8006, 0.4762], ["Ta", 0.034, 0.4851, 0.4316], ["Ta", 0.9988, 0.1971, 0.8847], ["Pr", 0.5246, 0.8282, 0.3822], ["Ta", 0.0953, 0.7248, 0.9989], ["O", 0.2479, 0.7086, 0.9379], ["O", 0.0624, 0.3354, 0.9662], ["O", 0.9451, 0.1291, 0.0244], ["O", 0.9079, 0.4115, 0.1507], ["O", 0.1449, 0.5125, 0.765], ["O", 0.3946, 0.0287, 0.0185], ["O", 0.6903, 0.6687, 0.4337], ["O", 0.0664, 0.5591, 0.0015], ["O", 0.6653, 0.973, 0.424], ["O", 0.2173, 0.2041, 0.635], ["Ta", 0.7096, 0.0818, 0.7946], ["Pr", 0.7577, 0.2981, 0.2578], ["O", 0.8733, 0.8899, 0.3177], ["O", 0.7327, 0.1907, 0.4281], ["Ta", 0.2792, 0.0762, 0.2764], ["O", 0.3529, 0.7043, 0.7115], ["O", 0.339, 0.924, 0.8098], ["O", 0.161, 0.416, 0.5304], ["O", 0.6043, 0.7453, 0.1881], ["O", 0.4789, 0.542, 0.0416], ["O", 0.4997, 0.4972, 0.7729], ["O", 0.1615, 0.8933, 0.0252], ["O", 0.8867, 0.12, 0.2649], ["O", 0.7238, 0.9241, 0.8262], ["O", 0.0115, 0.2974, 0.7262], ["O", 0.0379, 0.748, 0.1589], ["O", 0.1228, 0.4671, 0.296], ["O", 0.5324, 0.3633, 0.3712], ["O", 0.4462, 0.7908, 0.0142], ["O", 0.7011, 0.4389, 0.5168], ["O", 0.8382, 0.3381, 0.9187], ["Pr", 0.5301, 0.1396, 0.4707], ["Ta", 0.3502, 0.8645, 0.6276], ["O", 0.5069, 0.5548, 0.5509], ["O", 0.6963, 0.6117, 0.6772], ["O", 0.5864, 0.7195, 0.8459], ["Pr", 0.7987, 0.7332, 0.8318], ["O", 0.2906, 0.6024, 0.1684], ["Pr", 0.074, 0.2766, 0.1885], ["Pr", 0.199, 0.7427, 0.3183], ["Ta", 0.3197, 0.8889, 0.9667], ["Pr", 0.6218, 0.4208, 0.9382], ["O", 0.6107, 0.0664, 0.1515], ["O", 0.115, 0.6393, 0.4775], ["O", 0.4682, 0.2879, 0.6161], ["O", 0.1742, 0.9596, 0.3464], ["Pr", 0.9845, 0.9673, 0.1445], ["O", 0.1335, 0.1186, 0.8521], ["O", 0.449, 0.2777, 0.9498], ["Ta", 0.506, 0.1776, 0.0778], ["Ta", 0.9257, 0.4517, 0.9953], ["O", 0.0057, 0.7596, 0.8672]]}, "structure_after_r2scan": {"lattice_angstrom": [[11.318, -0.25, -0.137], [-0.25, 11.305, -0.011], [-0.137, -0.011, 10.983]], "sites_fractional": [["O", 0.8215, 0.8432, 0.0492], ["O", 0.6252, 0.3274, 0.0927], ["Pr", 0.3324, 0.3815, 0.3428], ["Pr", 0.8246, 0.6927, 0.2123], ["O", 0.9198, 0.606, 0.3967], ["O", 0.3842, 0.7798, 0.247], ["O", 0.5561, 0.094, 0.9289], ["O", 0.4662, 0.5689, 0.2874], ["Ta", 0.159, 0.3351, 0.7041], ["Pr", 0.1227, 0.6809, 0.7084], ["O", 0.3804, 0.0219, 0.5776], ["Ta", 0.4537, 0.6768, 0.1344], ["O", 0.5852, 0.1049, 0.6746], ["Pr", 0.392, 0.1627, 0.7627], ["O", 0.4187, 0.2161, 0.2176], ["O", 0.7077, 0.5058, 0.2449], ["Pr", 0.2911, 0.4445, 0.9708], ["O", 0.6647, 0.3403, 0.7106], ["O", 0.5382, 0.819, 0.624], ["O", 0.9146, 0.7377, 0.6411], ["Ta", 0.6115, 0.5308, 0.3722], ["O", 0.1523, 0.1107, 0.1453], ["O", 0.2465, 0.2846, 0.8405], ["Ta", 0.8297, 0.0363, 0.38], ["Ta", 0.5299, 0.6668, 0.7057], ["O", 0.8168, 0.5807, 0.9963], ["Pr", 0.8436, 0.2987, 0.5894], ["O", 0.9529, 0.3511, 0.4011], ["O", 0.2527, 0.3656, 0.1533], ["O", 0.4244, 0.003, 0.3289], ["O", 0.8273, 0.1395, 0.7357], ["O", 0.2411, 0.1844, 0.362], ["Pr", 0.151, 0.0402, 0.5144], ["Ta", 0.8311, 0.6205, 0.552], ["Ta", 0.5573, 0.4113, 0.6068], ["O", 0.9393, 0.5016, 0.6071], ["O", 0.1892, 0.8717, 0.6381], ["Pr", 0.6454, 0.9312, 0.0613], ["O", 0.9431, 0.0604, 0.5016], ["O", 0.3438, 0.7943, 0.4802], ["Ta", 0.0511, 0.4936, 0.4447], ["Ta", 0.928, 0.1884, 0.8867], ["Pr", 0.5337, 0.8203, 0.3957], ["Ta", 0.1251, 0.7044, 0.0196], ["O", 0.24, 0.7543, 0.8954], ["O", 0.0145, 0.2953, 0.9995], ["O", 0.7829, 0.138, 0.96], ["O", 0.9103, 0.4179, 0.1603], ["O", 0.1845, 0.4918, 0.7676], ["O", 0.3696, 0.0352, 0.0725], ["O", 0.7041, 0.6776, 0.4202], ["O", 0.0824, 0.5331, 0.9919], ["O", 0.6729, 0.9741, 0.4184], ["O", 0.215, 0.1889, 0.6369], ["Ta", 0.6831, 0.0806, 0.8087], ["Pr", 0.7607, 0.2954, 0.2481], ["O", 0.8713, 0.895, 0.3003], ["O", 0.7425, 0.1911, 0.4293], ["Ta", 0.2901, 0.0698, 0.242], ["O", 0.3665, 0.7043, 0.7184], ["O", 0.3515, 0.9576, 0.8136], ["O", 0.1659, 0.398, 0.5342], ["O", 0.6096, 0.7487, 0.1848], ["O", 0.4746, 0.5434, 0.0329], ["O", 0.4939, 0.4896, 0.7467], ["O", 0.1811, 0.8784, 0.0624], ["O", 0.8951, 0.128, 0.244], ["O", 0.6991, 0.9228, 0.8367], ["O", 0.0052, 0.2815, 0.741], ["O", 0.0352, 0.7349, 0.1636], ["O", 0.1454, 0.4974, 0.3084], ["O", 0.5448, 0.3692, 0.4033], ["O", 0.4576, 0.8115, 0.0117], ["O", 0.7173, 0.4602, 0.5091], ["O", 0.8303, 0.368, 0.8888], ["Pr", 0.5337, 0.131, 0.4553], ["Ta", 0.3571, 0.8638, 0.6328], ["O", 0.5157, 0.5721, 0.5363], ["O", 0.7085, 0.6287, 0.6736], ["O", 0.6007, 0.6795, 0.8604], ["Pr", 0.81, 0.7507, 0.8459], ["O", 0.2718, 0.6426, 0.1012], ["Pr", 0.0736, 0.2852, 0.2118], ["Pr", 0.201, 0.7347, 0.3232], ["Ta", 0.3238, 0.8962, 0.9677], ["Pr", 0.6271, 0.4528, 0.9181], ["O", 0.6293, 0.1085, 0.1702], ["O", 0.1332, 0.6408, 0.5017], ["O", 0.442, 0.2899, 0.5895], ["O", 0.1826, 0.9486, 0.3175], ["Pr", 0.9992, 0.9609, 0.1264], ["O", 0.0015, 0.0548, 0.9239], ["O", 0.4552, 0.295, 0.942], ["Ta", 0.5145, 0.1991, 0.0768], ["Ta", 0.9277, 0.4559, 0.9992], ["O", 0.0122, 0.7307, 0.893]]}, "run_times": ["r²SCAN and HSE06 on the channel's crystal in our DFT code (4 atoms): 11 s on 16 vCPUs (Intel Xeon).", "melt, quench and vibrations of the glass with PET-MAD, 6 runs (96 atoms): 1,605 to 1,787 s each on 4 vCPUs (AMD EPYC).", "r²SCAN relaxation of the glass in our DFT code, 6 runs (96 atoms): 270 to 1,523 s each on 16 vCPUs (Intel Xeon).", "levels of the glass in our DFT code, once with HSE06 and twice with dielectric-dependent PBE0, 6 runs (96 atoms): 278 to 512 s each on 16 vCPUs (Intel Xeon).", "melt and quench of the insulator on the channel with PET-MAD, 10 runs (279 atoms): 1,014 to 1,425 s each on 16 vCPUs (AMD EPYC).", "r²SCAN relaxation of the stack in our DFT code, 10 runs (369 atoms): 547 to 2,892 s each on 16 vCPUs (Intel Xeon)."]}